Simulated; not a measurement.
{"formula": "LiBa3Ir2O9", "space_group": "P6_3/mmc", "property": "electric field gradients and quadrupole couplings", "method": {"name": "r²SCAN", "program": "dft", "known_error": "These runs use the DFT code's usual PAW data, as the ground state did."}, "notes": ["The gradients are for atoms at rest. Vzz is the tensor's principal value of largest size. A coupling is the size of eQVzz/h, for the isotope's tabulated quadrupole moment Q (Stone, IAEA, INDC(NDS)-0833, 2021). A site's number counts its element's sites in the structure's order.", "Spin–orbit coupling is left out, which can move the gradients at and beside Ir. In our tests it moved some heavy elements' by next to nothing, and Bi's in Bi₂Se₃ by over half.", "The gradient at Ir depends on how its open d shell is filled, which spin–orbit coupling, left out here, can change. In our tests on four salts of Fe with nearly degenerate d orbitals, the splittings were mostly 1.6 to 3 times too large.", "The remaining notes are on the crystal's structure and ground state.", "The magnetic orders were compared without spin–orbit coupling, which is strong on Ir, and can change which is lowest.", "r²SCAN can choose the wrong magnetic order, or give one to a crystal that really has none."], "caution": "The crystal's structure or ground state is in some doubt; see the notes after the results.", "structure": {"cell": {"a": 5.795, "c": 14.269}, "sites": [["Li", "2a", 0, 0, 0], ["Ba", "2b", 0, 0, 0.25], ["Ba", "4f", "1/3", "2/3", 0.086], ["Ir", "4f", "1/3", "2/3", 0.6533], ["O", "6h", 0.5168, 0.0336, 0.25], ["O", "12k", 0.1735, 0.347, 0.5837]], "relaxed_in": "r²SCAN", "starting_structure": "a measured one from the Crystallography Open Database"}, "values": {"sites": {"Li": {"Vzz_1e21_V_per_m2": 0.024, "asymmetry": 0.3, "isotope": "7Li", "quadrupole_coupling_size_MHz": 0.023, "highest_NQR_line_MHz": 0.012}, "Ba1": {"Vzz_1e21_V_per_m2": -0.65, "asymmetry": 0.1, "isotope": "137Ba", "quadrupole_coupling_size_MHz": 3.7, "highest_NQR_line_MHz": 1.85}, "Ba2": {"Vzz_1e21_V_per_m2": 4.31, "asymmetry": 0.73, "isotope": "137Ba", "quadrupole_coupling_size_MHz": 24.6, "highest_NQR_line_MHz": 13.3}, "Ir": {"Vzz_1e21_V_per_m2": 14.0, "asymmetry": 0.26, "Vzz_axis": "towards a neighbouring O", "isotope": "191Ir", "quadrupole_coupling_size_MHz": 275, "highest_NQR_line_MHz": 139}, "O1": {"Vzz_1e21_V_per_m2": -7.84, "asymmetry": 0.21, "isotope": "17O", "quadrupole_coupling_size_MHz": 4.85, "highest_NQR_line_MHz": 1.44}, "O2": {"Vzz_1e21_V_per_m2": 8.36, "asymmetry": 0.51, "isotope": "17O", "quadrupole_coupling_size_MHz": 5.18, "highest_NQR_line_MHz": 1.48}}}, "ground_state": {"method": "r²SCAN", "program": "dft", "energy_above_hull_meV_per_atom": 0, "magnetic_order": "antiferromagnetic", "kind_of_order_is_decided_in_this_method": false}, "notes_on_the_results": {"notes": ["By Löwdin's projections in the DFT code, Ir's d orbitals hold 6.75 electrons, and dxy + dx²−y² − (dxz + dyz)/2 − dz² is +0.23, with z along the axis of Vzz. These counts move charge from anions to cations, so they compare only between sites with like neighbours, and to about 0.03 electron. A positive imbalance makes Vzz more positive, but uneven p orbitals, which aren't counted, often outweigh it.", "The gradient at Ir is less sure than the known error says.", "The gradients are those of the magnetic state, whose order, uneven filling of the orbitals or slight distortion can give a site a gradient or an asymmetry that the structure's symmetry forbids. Where it makes a site's atoms differ, the largest is given. Vzz runs from −7.84 to −7.15 at O1 and from +6.68 to +8.36 at O2. An NQR line leaves out the hyperfine field of that order, which would split it.", "The remaining notes are on the crystal's structure and ground state.", "The magnetic order is undecided, since the states that were compared may fill their orbitals differently.", "In its magnetic order, a distortion strains the crystal by up to 0.5% and shifts atoms by up to 0.07 Å, which is averaged out in the structure that is given.", "Without a U, the gap in r²SCAN of a compound with moments on an open d shell can be several times too narrow.", "We don't give the band gap with spin–orbit coupling, which is in doubt."]}, "run_times": {"this_property": ["r²SCAN single point with electric field gradients (60 atoms, 48 k-points, spin-polarised): 57 s on 16 vCPUs (Intel Xeon).", "r²SCAN single point (60 atoms, 48 k-points, spin-polarised): 2.4 min on 16 vCPUs (AMD EPYC).", "Together these used 54 vCPU-minutes."]}}